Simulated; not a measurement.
{"formula": "C16H8Br4I3S12", "space_group": "P-1", "property": "orbital make-up of the electronic states", "method": {"name": "r²SCAN+rVV10, with Löwdin's projections of the states", "program": "our DFT code", "known_error": "In our tests on 61 crystals, our DFT code and VASP agreed within 0.05 eV on a centre and 1 point on a share nine times in ten, but another choice of orbitals often changes a share by 10 to 60% of itself, and typically moves a centre by 0.1 eV, or by 0.3 for an early metal's d and 0.7 for a metal's p."}, "notes": ["Our DFT code projects the states on free atoms' orbitals, made orthogonal by Löwdin's method, and our own script averages over energy, so counts and shares are approximate.", "A shell's centre is the mean energy of the middle 80% of its filled states, over all its element's atoms, and its marks are the means around their 10% and 90% points. Its count includes its share of the bonds, so a formally empty shell has one too.", "Densities of states are of both spins, and are converged to about 5%, except beside narrow peaks and in dips. Those at the Fermi level are averaged over about 0.1 eV, so beside a steep edge they take in its tail.", "The rest of the states lies in shells that aren't named, such as most elements' outer s, or in no orbital, as between the atoms.", "These states are calculated without spin–orbit coupling, which would split Br 4p and I 5p."], "values": {"filled_shells": {"C 2p": {"electrons_per_atom": 3.0, "centre_eV": null, "lower_mark_eV": null, "upper_mark_eV": -3.1}, "H 1s": {"electrons_per_atom": 0.6, "centre_eV": -6.44, "lower_mark_eV": -9.0, "upper_mark_eV": -3.8}, "S 3p": {"electrons_per_atom": 3.9, "centre_eV": -5.15, "lower_mark_eV": null, "upper_mark_eV": -1.7}, "I 5p": {"electrons_per_atom": 5.2, "centre_eV": -2.3, "lower_mark_eV": -4.6, "upper_mark_eV": -1.1}, "Br 4p": {"electrons_per_atom": 4.9, "centre_eV": -4.37, "lower_mark_eV": -7.9, "upper_mark_eV": -2.7}}, "states_at_the_fermi_level_per_eV_per_atom": 0.12, "mean_states_per_eV_per_atom_in_ranges_from_the_fermi_level": {"−1.5 to 0 eV": 0.17, "−0.3 to 0 eV": 0.096, "0 to 0.3 eV": 0.076, "0 to 1.5 eV": 0.053}, "shares_at_the_fermi_level_percent": {"S 3p": 61, "C 2p": 34, "Br 4p": 2, "the rest": 2}, "states_at_the_fermi_level_per_eV_per_atom_of_its_element": {"C 2p": 0.11, "H 1s": 0.002, "S 3p": 0.27, "I 5p": 0.005, "Br 4p": 0.031}}, "structure": {"cell": {"a": 6.713, "b": 7.363, "c": 16.051, "alpha": 95.29, "beta": 99.5, "gamma": 102.72}, "sites": [["C", "2i", 0.0815, 0.4999, 0.121], ["C", "2i", 0.0867, 0.5522, 0.3079], ["C", "2i", 0.1176, 0.6063, 0.8562], ["C", "2i", 0.267, 0.0958, 0.3388], ["C", "2i", 0.2727, 0.5454, 0.2856], ["C", "2i", 0.3632, 0.6939, 0.4436], ["C", "2i", 0.451, 0.0908, 0.3171], ["C", "2i", 0.4631, 0.7716, 0.5244], ["H", "2i", 0.0922, 0.4436, 0.0569], ["H", "2i", 0.0918, 0.6505, 0.1239], ["H", "2i", 0.1229, 0.7555, 0.8579], ["H", "2i", 0.2526, 0.5895, 0.9005], ["S", "2i", 0.0945, 0.6498, 0.4121], ["S", "2i", 0.1617, 0.5166, 0.7535], ["S", "2i", 0.2672, 0.1819, 0.4435], ["S", "2i", 0.3127, 0.4623, 0.1864], ["S", "2i", 0.3285, 0.8311, 0.6028], ["S", "2i", 0.4949, 0.6361, 0.3644], ["I", "1a", 0, 0, 0], ["I", "2i", 0.3733, 0.2332, 0.9589], ["Br", "2i", 0.0089, 0.0093, 0.2668], ["Br", "2i", 0.4873, 0.9945, 0.2102]], "relaxed_in": "r²SCAN+rVV10", "starting_structure": "a measured one from the Crystallography Open Database"}, "ground_state": {"method": "r²SCAN+rVV10", "program": "our DFT code", "energy_above_hull_meV_per_atom": 249, "magnetic_order": "none"}, "notes_on_the_results": {"notes": ["Part of C 2p lies far down, among the s bands, which pull its lower mark down to −13.6 eV, and can pull its centre too, which comes out at −7.38 eV, so neither is given as a value.", "Part of S 3p lies far down, among the s bands, which pull its lower mark down to −9.6 eV, so that isn't given as a value.", "Energies are from the Fermi level, and states are counted down to −12 eV, or −17 for C 2p, S 3p, I 5p and Br 4p. A shell may have gaps between its marks, so its centre is a mean and needn't be a level. Weight in a distant band can pull a mark far out, and the centre too.", "Within 1.5 eV of the Fermi level the density of states, per eV and atom and averaged over about 0.1 eV, is highest (0.49) at −1.15 eV. It stays above half of that from −1.38 to −0.98 eV. Unaveraged, it is under 0.002, as in a gap or a very light band, from about +0.17 to +1.22 eV.", "The remaining notes are on the crystal's structure and ground state.", "The ground state's Fermi level lies about 0.2 eV below a gap of about 1.0 eV, with 1 hole between them for every 43 atoms."]}, "run_times": {"this_property": ["Our DFT code, r²SCAN+rVV10 single point with density of states (43 atoms, 90 k-points, 450-point k-mesh for the density of states): 6.3 min on 16 vCPUs (Intel Xeon)."]}}